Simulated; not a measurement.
{"material": "amorphous SiO₂/largely crystalline HfO₂ with an oxide layer of 75% Ta and 25% Pr", "family": "dipole layers between amorphous silica and largely crystalline hafnia", "design": {"dopant": "Pr", "codopant": "Ta", "share": 75}, "added_cations_1e14_per_cm2": {"Pr": 1.81, "Ta": 5.44}, "method": "Learned potentials made this structure. NEP89 quenched the two films, and PET-MAD relaxed them, and then, with every mass set to 25 u, melted the middle of the stack at 5000 K, held it at 3200 K for 4.5 ps, cooled it to 1400 K in 9 ps and then to 100 K, and relaxed it. r²SCAN in our DFT code at 500 eV (PAW, Γ point, dipole correction) then relaxed it for up to 12 steps, towards 0.12 eV/Å. Atoms tagged 0 stayed where the potentials put them, and those tagged 2 moved as one body. The undoped stacks' and crystalline oxides' values were calculated beforehand in our DFT code, with the same PAW files. A threshold shift is the vacuum step of a blank, which is the same stack with a layer of HfO₂, less this stack's. The learned potential is poor for open 4f shells, so it melted La in place of Pr, and only the DFT relaxation tells the two apart. There Pr is trivalent, with its 4f electrons held in the core, so their levels are left out of the gap.", "check_against_measurements": "This method missed its check: for six elements, differences between mean shifts were 0.32 V off, where 0.25 was allowed and predicting no change gives 0.44. That supports a large change's direction, and not its size. The other quantities are unchecked. No measured shift was compared for Pr.", "limits": "There is no silicon channel, gate metal or fixed charge, and the layer was put at the interface by hand. The potentials have no explicit long-range electrostatics. PET-MAD's energies favour large dipoles more than r²SCAN's do, so it probably exaggerates differences between layers. The slab's free faces can set its gap. The melt's height is fixed by an assumed volume for each oxide, which the added thickness mostly repeats.", "note": "This is one small glass. Its step scatters from glass to glass by 0.6 to 1.2 V, depending on the layer, so only the mean of many is a prediction. A state's shares are as our DFT code divides it among the atoms, and another division would give other shares.", "caution": "Some of these results are doubtful; see the notes after them.", "zero_of_the_shifts": "The blank only adds HfO₂ to HfO₂, which should shift nothing, yet its vacuum step lies 0.26 ± 0.05 V from that of the stack with no layer, for an unknown cause. So the zero of these shifts is unsure by about that much, and those from the blank were mostly more negative than the measured ones. This layer's mean shift is negative from the blank and positive from the stack with no layer, so the calculation doesn't show which way it moves a threshold.", "threshold_shift_of_all_cells_V": {"mean": -0.26, "standard_error": 0.074, "cells": 127, "mean_from_the_stack_with_no_layer": 0.009}, "r2SCAN": {"vacuum_step_hafnia_less_silica_eV": -0.491, "slab_gap_eV": 3.577, "highest_filled_state_shares": {"O": 0.92, "Si": 0.0, "Hf": 0.04, "Ta": 0.0, "Pr": 0.04}, "lowest_empty_state_shares": {"O": 0.38, "Si": 0.01, "Hf": 0.04, "Ta": 0.53, "Pr": 0.03}, "threshold_shift_V": -0.848, "largest_force_left_eV_per_angstrom": 0.043, "dopants": {"Pr": {"effective_coordination_number": 5.55, "oxygen_bond_angstrom": 2.423, "share_of_its_oxygens_on_Si": 0.38, "share_of_its_oxygens_on_Hf": 0.31}, "Ta": {"effective_coordination_number": 4.78, "oxygen_bond_angstrom": 1.918, "share_of_its_oxygens_on_Si": 0.42, "share_of_its_oxygens_on_Hf": 0.31}}, "Si_O_Si_bridges": 42, "oxygens_on_one_Si": 12, "O_O_bonds": 0}, "structure_from_the_learned_potentials": {"cell_angstrom": [10.5, 10.5, 30.0], "elements": "O Si O O O O Si O O O Si O O O Si O O Si O Si O Si O O O Si O Si Si O Si Si O O O O Si O O O O O Si O O O O O Si Si Si Si O O O O O O O O Si O O Si Si Si O O Si O Si O Hf O O O Hf Hf Hf O O O Hf Hf O O O Hf Hf O O Hf O O O O Hf O O Hf Hf Hf O O O O O O Hf O Hf O O O O O Hf O Hf Hf O Hf O Hf O O O O O O Hf O Hf O O O O O Hf Hf O O O O O O Ta O Pr O O O O Ta O O O O O Ta O Ta O Pr O Ta O O Ta O", "tags": "10101111011001011011101010001011110111000010000100101010010000010110110022222221112212211212111112211222112221112121212121212121221122121211121111111111111111111111111111", "positions_angstrom": [[3.769, 8.421, 15.565], [9.276, 6.598, 9.052], [1.024, 10.037, 9.997], [2.996, 5.014, 5.335], [7.755, 5.293, 15.882], [8.25, 8.343, 13.428], [7.126, 3.135, 12.773], [10.394, 8.714, 12.067], [1.563, 6.036, 7.066], [0.042, 7.044, 14.164], [10.366, 10.06, 11.153], [9.256, 2.443, 7.619], [2.486, 1.594, 9.059], [2.193, 10.13, 13.73], [8.118, 1.306, 7.508], [8.86, 10.409, 10.646], [1.927, 4.869, 13.642], [5.619, 5.34, 8.606], [2.918, 0.561, 11.5], [2.529, 0.232, 9.946], [7.259, 4.576, 12.07], [3.418, 9.474, 7.589], [1.882, 3.162, 11.151], [8.483, 7.932, 8.533], [6.809, 1.107, 15.128], [4.455, 5.193, 6.038], [5.246, 6.572, 5.675], [1.819, 4.564, 6.402], [1.85, 0.854, 12.728], [4.248, 5.209, 7.695], [9.656, 9.226, 16.243], [0.346, 3.276, 10.503], [1.827, 2.286, 13.504], [8.445, 6.215, 10.412], [0.328, 7.123, 8.998], [6.468, 7.061, 12.054], [6.691, 7.994, 13.367], [10.422, 4.04, 11.96], [0.644, 3.569, 8.906], [4.739, 2.2, 7.752], [10.146, 8.079, 6.624], [4.772, 8.794, 7.013], [9.85, 8.392, 13.562], [6.522, 4.073, 8.086], [7.016, 1.912, 6.474], [3.622, 9.763, 9.191], [6.17, 6.789, 8.133], [7.346, 1.96, 11.645], [5.922, 2.996, 6.996], [5.887, 7.631, 6.76], [8.202, 1.396, 10.369], [8.675, 8.676, 7.108], [0.336, 0.748, 12.161], [8.685, 10.321, 7.157], [9.528, 2.334, 10.285], [0.257, 4.085, 6.299], [2.465, 3.141, 6.923], [10.175, 9.497, 14.714], [2.119, 8.528, 7.442], [7.323, 1.287, 8.923], [10.026, 3.853, 7.752], [3.101, 0.407, 6.856], [5.366, 3.873, 5.736], [7.023, 5.851, 11.137], [0.922, 7.451, 7.505], [8.602, 4.0, 15.404], [5.634, 3.022, 13.448], [9.201, 5.213, 8.153], [1.394, 3.679, 12.687], [5.743, 5.416, 10.204], [3.167, 1.871, 7.604], [7.318, 8.254, 6.27], [9.801, 2.329, 23.136], [8.446, 9.333, 24.596], [3.196, 5.829, 24.606], [8.446, 5.829, 24.598], [9.814, 5.828, 23.129], [7.145, 4.077, 24.235], [9.814, 9.33, 23.127], [9.485, 9.371, 21.014], [6.208, 8.733, 17.202], [7.361, 6.743, 18.508], [1.899, 7.579, 24.236], [7.151, 7.58, 24.227], [8.48, 2.87, 16.598], [8.388, 0.593, 22.646], [5.996, 2.331, 24.664], [0.432, 2.405, 19.091], [8.285, 7.485, 20.472], [3.138, 4.072, 22.655], [10.173, 4.258, 15.073], [1.891, 0.581, 24.243], [5.664, 2.248, 17.045], [1.78, 9.145, 20.626], [0.821, 2.141, 17.168], [4.321, 9.38, 20.904], [5.42, 9.518, 18.962], [0.744, 2.329, 24.665], [5.667, 4.077, 22.851], [5.545, 2.436, 19.32], [2.886, 4.097, 20.539], [4.562, 5.83, 23.133], [0.418, 4.077, 22.853], [6.006, 5.834, 24.656], [2.199, 7.023, 18.544], [6.986, 2.242, 20.755], [3.15, 7.582, 22.652], [5.666, 0.583, 22.851], [4.55, 2.331, 23.142], [6.245, 7.16, 14.695], [2.953, 0.586, 20.543], [4.32, 5.804, 20.996], [6.007, 9.328, 24.657], [9.582, 0.636, 19.105], [5.677, 7.581, 22.839], [5.132, 6.217, 17.008], [7.144, 0.582, 24.235], [4.34, 0.776, 19.036], [4.561, 9.331, 23.135], [0.264, 9.465, 19.334], [3.187, 2.332, 24.624], [3.038, 7.521, 20.541], [8.388, 4.07, 22.647], [8.256, 4.024, 20.526], [0.754, 5.833, 24.66], [7.026, 5.846, 20.834], [3.195, 9.332, 24.607], [9.513, 2.333, 20.986], [0.418, 0.584, 22.852], [3.137, 0.593, 22.657], [5.692, 5.647, 19.339], [4.66, 7.491, 19.13], [1.893, 4.077, 24.242], [8.438, 2.331, 24.615], [7.061, 9.178, 20.2], [0.428, 7.58, 22.843], [4.292, 2.35, 21.011], [8.401, 7.582, 22.642], [8.172, 0.58, 20.519], [0.387, 5.737, 19.15], [1.632, 0.516, 18.985], [0.754, 9.327, 24.658], [4.336, 4.095, 19.087], [8.117, 3.235, 14.043], [3.949, 3.602, 15.451], [6.87, 4.008, 18.985], [7.481, 1.326, 16.826], [3.528, 9.25, 17.859], [4.262, 5.567, 14.364], [6.886, 0.743, 18.66], [5.706, 9.296, 13.304], [4.056, 0.682, 15.005], [1.795, 2.326, 20.695], [3.869, 9.125, 13.893], [1.762, 5.913, 20.751], [8.712, 10.446, 16.658], [2.588, 6.246, 15.912], [3.529, 7.57, 13.066], [9.882, 7.618, 19.181], [3.584, 7.448, 17.312], [9.562, 5.776, 20.938], [0.794, 5.767, 15.336], [0.453, 9.262, 17.205], [2.115, 0.55, 16.634], [1.63, 4.123, 18.941], [7.044, 7.082, 16.655], [8.716, 7.909, 16.269], [9.625, 4.075, 19.029], [5.085, 2.182, 15.164], [0.203, 5.997, 17.028]]}, "structure_after_r2SCAN": {"cell_angstrom": [10.5, 10.5, 30.0], "elements": "O Si O O O O Si O O O Si O O O Si O O Si O Si O Si O O O Si O Si Si O Si Si O O O O Si O O O O O Si O O O O O Si Si Si Si O O O O O O O O Si O O Si Si Si O O Si O Si O Hf O O O Hf Hf Hf O O O Hf Hf O O O Hf Hf O O Hf O O O O Hf O O Hf Hf Hf O O O O O O Hf O Hf O O O O O Hf O Hf Hf O Hf O Hf O O O O O O Hf O Hf O O O O O Hf Hf O O O O O O Ta O Pr O O O O Ta O O O O O Ta O Ta O Pr O Ta O O Ta O", "tags": "10101111011001011011101010001011110111000010000100101010010000010110110022222221112212211212111112211222112221112121212121212121221122121211121111111111111111111111111111", "positions_angstrom": [[3.894, 8.275, 15.409], [9.276, 6.598, 9.052], [1.004, 10.036, 9.892], [2.996, 5.014, 5.335], [7.936, 5.027, 15.689], [8.321, 8.158, 13.218], [7.206, 3.037, 12.688], [10.44, 8.49, 11.828], [1.563, 6.036, 7.066], [0.081, 6.746, 13.893], [10.362, 9.921, 11.056], [9.256, 2.443, 7.619], [2.486, 1.594, 9.059], [2.21, 9.935, 13.709], [8.118, 1.306, 7.508], [8.857, 10.293, 10.565], [2.096, 4.681, 13.491], [5.619, 5.34, 8.606], [2.883, 0.43, 11.495], [2.509, 0.216, 9.923], [7.359, 4.473, 11.977], [3.418, 9.474, 7.589], [1.878, 2.965, 11.113], [8.483, 7.932, 8.533], [6.907, 0.955, 14.896], [4.455, 5.193, 6.038], [5.246, 6.572, 5.675], [1.819, 4.564, 6.402], [1.809, 0.661, 12.735], [4.248, 5.209, 7.695], [9.788, 8.955, 15.998], [0.359, 3.183, 10.477], [1.773, 2.103, 13.476], [8.456, 6.193, 10.393], [0.328, 7.123, 8.998], [6.427, 6.953, 11.947], [6.756, 7.853, 13.248], [10.468, 3.959, 11.918], [0.644, 3.569, 8.906], [4.739, 2.2, 7.752], [10.146, 8.079, 6.624], [4.772, 8.794, 7.013], [9.922, 8.122, 13.327], [6.522, 4.073, 8.086], [7.016, 1.912, 6.474], [3.622, 9.763, 9.191], [6.17, 6.789, 8.133], [7.347, 1.843, 11.584], [5.922, 2.996, 6.996], [5.887, 7.631, 6.76], [8.23, 1.296, 10.339], [8.675, 8.676, 7.108], [0.302, 0.52, 12.167], [8.685, 10.321, 7.157], [9.575, 2.207, 10.264], [0.257, 4.085, 6.299], [2.465, 3.141, 6.923], [10.298, 9.206, 14.472], [2.119, 8.528, 7.442], [7.323, 1.287, 8.923], [10.026, 3.853, 7.752], [3.101, 0.407, 6.856], [5.366, 3.873, 5.736], [7.05, 5.756, 11.088], [0.922, 7.451, 7.505], [8.8, 3.743, 15.233], [5.727, 3.021, 13.392], [9.201, 5.213, 8.153], [1.416, 3.494, 12.644], [5.745, 5.331, 10.189], [3.167, 1.871, 7.604], [7.318, 8.254, 6.27], [9.988, 1.983, 22.885], [8.633, 8.987, 24.346], [3.382, 5.483, 24.356], [8.632, 5.483, 24.347], [10.0, 5.482, 22.879], [7.331, 3.731, 23.985], [10.0, 8.984, 22.877], [9.668, 9.036, 20.762], [6.338, 8.437, 16.98], [7.503, 6.438, 18.289], [2.086, 7.233, 23.986], [7.337, 7.234, 23.977], [8.671, 2.594, 16.403], [8.574, 0.247, 22.396], [6.183, 1.985, 24.414], [0.614, 2.071, 18.823], [8.458, 7.156, 20.234], [3.324, 3.726, 22.405], [10.373, 3.982, 14.862], [2.078, 0.235, 23.993], [5.812, 2.005, 16.869], [1.957, 8.802, 20.387], [0.993, 1.81, 16.925], [4.505, 9.043, 20.651], [5.595, 9.21, 18.748], [0.93, 1.983, 24.415], [5.853, 3.731, 22.601], [5.722, 2.114, 19.11], [3.057, 3.763, 20.294], [4.748, 5.484, 22.883], [0.604, 3.731, 22.602], [6.192, 5.488, 24.405], [2.354, 6.701, 18.322], [7.171, 1.902, 20.528], [3.337, 7.236, 22.401], [5.852, 0.237, 22.601], [4.736, 1.985, 22.892], [6.372, 6.93, 14.524], [3.124, 0.248, 20.298], [4.499, 5.472, 20.755], [6.194, 8.982, 24.407], [9.744, 0.284, 18.836], [5.863, 7.235, 22.589], [5.266, 5.934, 16.696], [7.331, 0.236, 23.984], [4.511, 0.465, 18.792], [4.748, 8.985, 22.885], [0.433, 9.125, 19.098], [3.374, 1.986, 24.374], [3.207, 7.185, 20.308], [8.575, 3.724, 22.397], [8.444, 3.683, 20.285], [0.941, 5.487, 24.41], [7.207, 5.514, 20.614], [3.382, 8.986, 24.357], [9.698, 1.983, 20.726], [0.604, 0.238, 22.602], [3.323, 0.247, 22.406], [5.869, 5.314, 19.141], [4.835, 7.149, 18.886], [2.079, 3.73, 23.992], [8.624, 1.985, 24.365], [7.244, 8.854, 19.956], [0.615, 7.234, 22.592], [4.471, 2.012, 20.772], [8.588, 7.236, 22.392], [8.361, 0.252, 20.272], [0.556, 5.402, 18.931], [1.789, 0.178, 18.759], [0.94, 8.981, 24.408], [4.513, 3.77, 18.856], [8.287, 3.026, 13.865], [4.022, 3.413, 15.348], [7.05, 3.686, 18.767], [7.632, 1.068, 16.581], [3.653, 8.936, 17.726], [4.42, 5.362, 14.208], [7.053, 0.434, 18.409], [5.784, 9.156, 13.226], [4.134, 0.523, 14.833], [1.982, 1.992, 20.435], [3.929, 8.95, 13.733], [1.937, 5.576, 20.524], [8.843, 10.187, 16.361], [2.71, 6.086, 15.675], [3.612, 7.382, 12.928], [10.045, 7.285, 18.938], [3.738, 7.158, 17.107], [9.741, 5.44, 20.686], [0.925, 5.551, 15.11], [0.59, 8.965, 16.951], [2.298, 0.154, 16.441], [1.805, 3.805, 18.694], [7.192, 6.795, 16.445], [8.854, 7.64, 16.052], [9.801, 3.743, 18.783], [5.16, 2.02, 15.046], [0.342, 5.728, 16.804]]}, "notes_on_the_results": {"known_limit": "Where our DFT code holds a lanthanide's 4f shell in the core, it uses pslibrary's PAW files with an added f projector. That projector was set by agreement with VASP, so a repeat in VASP isn't wholly independent. "}, "run_times": ["melt and quench of 2 cells with the learned potential PET-MAD, 64 runs (170 atoms): 3,091 to 5,997 s each on 4 vCPUs (AMD EPYC, Intel Xeon).", "r²SCAN relaxation in our DFT code, 128 runs (170 atoms): 136 to 836 s each on 16 vCPUs (AMD EPYC, Intel Xeon).", "HSE06 single point in our DFT code, 4 runs (170 atoms): 491 to 578 s each on 16 vCPUs (AMD EPYC)."]}